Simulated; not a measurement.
{"formula": "CoSe2", "space_group": "Pnnm", "property": "Raman spectrum", "method": {"name": "harmonic modes at Γ, from force constants by displacements in r²SCAN", "program": "The DFT code, with our own scripts for the modes and their symmetries", "known_error": "In our tests on 8 metals, half of 23 measured Raman lines were met within 2.1%, but three were 13 to 15% off."}, "notes": ["Only a few kinds of bond are examined in naming a mode's motion, so it may also stretch others.", "The lines' areas aren't calculated.", "Scattering by magnons is left out.", "The k-points can move a metal's low modes far: in our tests a denser mesh raised one by half in one metal, and made a large imaginary one real in another.", "The remaining notes are on the crystal's structure and ground state.", "Without a U, r²SCAN can turn an insulating sulfide or selenide with moments into a metal, as r²SCAN did GaV₄S₈ in our tests, though most such metals had no gap in HSE06 either.", "r²SCAN can give a metal moments that are too large, or that the real one lacks, and can choose the wrong order."], "caution": "Some of these results are doubtful; see the notes after them.", "values": {"lines_allowed_by_symmetry": 6, "strongest_line_cm-1": null, "strongest_line_percent_of_area": null, "strongest_line_efficiency_1e-9_per_cm_per_sr": null, "total_efficiency_1e-9_per_cm_per_sr": null, "lines": [{"frequency_cm-1": 146, "symmetry": "B3g", "kinetic_energy_and_motion": "Se 100%"}, {"frequency_cm-1": 157, "symmetry": "B2g", "kinetic_energy_and_motion": "Se 100%"}, {"frequency_cm-1": 180, "symmetry": "Ag", "kinetic_energy_and_motion": "Se 100%"}, {"frequency_cm-1": 184, "symmetry": "Ag", "kinetic_energy_and_motion": "Se 100%; stretches Se–Se"}, {"frequency_cm-1": 207, "symmetry": "B1g", "kinetic_energy_and_motion": "Se 100%"}, {"frequency_cm-1": 229, "symmetry": "B1g", "kinetic_energy_and_motion": "Se 100%; stretches Se–Se"}], "optical_modes_by_where_symmetry_allows_them": {"Raman": "2Ag + 2B1g + B2g + B3g", "infrared": "B1u + 3B2u + 3B3u", "neither Raman nor infrared": "2Au"}}, "structure": {"cell": {"a": 4.859, "b": 5.875, "c": 3.659}, "sites": [["Co", "2a", 0, 0, 0], ["Se", "4g", 0.2055, 0.3749, 0]], "relaxed_in": "r²SCAN", "starting_structure": "a calculated one from the Materials Project"}, "ground_state": {"method": "r²SCAN", "program": "dft", "energy_above_hull_meV_per_atom": 0, "magnetic_order": "ferromagnetic"}, "notes_on_the_results": {"notes": ["In r²SCAN the crystal has no gap, so any laser would be in resonance.", "A separate calculation of its harmonic spectrum, by frozen waves, found no imaginary mode at its own wavevectors."]}, "run_times": {"this_property": ["r²SCAN finite-difference Γ-point phonons with their ground state (6 atoms, 840 k-points, spin-polarised): 4.6 min on 16 vCPUs (AMD EPYC)."]}}